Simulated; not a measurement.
{"formula": "LiTl2PaTe4", "space_group": "P2/m", "property": "spin–orbit splittings at the band edges", "method": {"name": "r²SCAN with spin–orbit coupling", "program": "dft", "known_error": "In our tests on 11 semiconductors with no atom heavier than tellurium, r²SCAN's split-off energies were typically 5% under the measured ones (in Carrier and Wei, arXiv:cond-mat/0403409), while its gaps are usually too narrow, and its spin splittings have had only one test against measurement (Sakano et al., arXiv:1205.3005)."}, "notes": ["The bands, and so the gap, were made self-consistent with spin–orbit coupling, with no atom moved.", "The crystal has an inversion, which with time reversal keeps every level twofold, so no band's spins are split.", "Coordinates of k are in the reciprocal axes of the conventional cell.", "The remaining notes are on the crystal's structure and ground state.", "Few compounds of Pa have been made, so a missing competing phase is likelier than usual.", "The ground state's two gaps alone don't show whether spin–orbit coupling has inverted the bands.", "With spin–orbit coupling a gap in r²SCAN+rVV10 is usually too narrow, unless the bands are inverted, so it needn't be nearer the real one than the gap without."], "caution": "Some of these results are doubtful; see the notes after them.", "structure": {"cell": {"a": 7.358, "b": 4.447, "c": 8.412, "beta": 107.2}, "sites": [["Li", "1a", 0, 0, 0], ["Tl", "1f", 0, 0.5, 0.5], ["Tl", "1g", 0.5, 0, 0.5], ["Pa", "1e", 0.5, 0.5, 0], ["Te", "2m", 0.2631, 0, 0.7887], ["Te", "2n", 0.2477, 0.5, 0.2107]], "relaxed_in": "r²SCAN+rVV10", "starting_structure": "a calculated one from the Alexandria database"}, "values": {"r²SCAN_gap_without_the_coupling_eV": 0.46, "r²SCAN_gap_with_the_coupling_eV": 0.26, "valence_top_at": "zone-boundary point k = (0, 0, 0.5)", "conduction_bottom_at": "zone-boundary point k = (0.5, 0.5, −0.5)", "valence_spin_splitting_meV": 0, "valence_spin_splitting_coefficient_α_eV_Å": 0, "conduction_spin_splitting_meV": 0, "conduction_spin_splitting_coefficient_α_eV_Å": 0}, "ground_state": {"method": "r²SCAN+rVV10", "program": "dft", "energy_above_hull_meV_per_atom": 12, "magnetic_order": "none"}, "notes_on_the_results": {"notes": ["In so narrow a gap the coupling may have inverted the bands, which this calculation doesn't check.", "Without the coupling, the valence edge at the zone-boundary point k = (0, 0, 0.5) has three levels within 699 meV. With it, the second pair of levels there lies 567 meV lower than the first, and the third 848 meV lower. The closest fit to one threefold level has a split-off energy of 354 meV. That doesn't count as a value, since levels so far apart may be unrelated, and fit by chance.", "Without the coupling, the conduction edge isn't a threefold level that lies clear of the other bands, so it gets no split-off energy.", "The remaining notes are on the crystal's structure and ground state.", "In r²SCAN+rVV10, a gap as narrow as this crystal's is often half the real one, or less."]}, "run_times": {"this_property": ["r²SCAN single point, 2 runs (8 atoms): 13 s (36 k-points) and 22 s (140 k-points) on 4 vCPUs (Intel Xeon).", "r²SCAN single point with band energies (8 atoms, 96 k-points, bands at 163 k-points): 19 s on 16 vCPUs (Intel Xeon).", "r²SCAN single point with band energies, 2 runs (8 atoms, 96 k-points): 27 s (bands at 39 k-points) and 30 s (bands at 26 k-points) on 4 vCPUs (Intel Xeon).", "r²SCAN+SOC single point with band energies (8 atoms, 60 k-points, with a search for the band edges over many further k-points): 14 s on 16 vCPUs (Intel Xeon).", "Together these used 15 vCPU-minutes."]}}